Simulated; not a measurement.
{"formula": "TlCaCrCl6", "space_group": "P-31c", "property": "electric field gradients and quadrupole couplings", "method": {"name": "r²SCAN+U+rVV10 (U = 1 eV on Cr)", "program": "dft", "known_error": "In our tests on 74 crystals, none a known magnet or with a U, 83 quadrupole couplings lay typically 10% from the measured ones, but small ones can be far off, and in four salts with nearly degenerate d orbitals Fe's Mössbauer splittings were mostly 1.6 to 3 times too large."}, "notes": ["The gradients are for atoms at rest. Vzz is the tensor's principal value of largest size. A coupling is the size of eQVzz/h, for the isotope's tabulated quadrupole moment Q (Stone, IAEA, INDC(NDS)-0833, 2021).", "Spin–orbit coupling is left out, which can move the gradients at and beside Tl. In our tests it moved some heavy elements' by next to nothing, and Bi's in Bi₂Se₃ by over half.", "We haven't compared a gradient at Tl with measurement, so the known error doesn't cover it.", "The gradients are those of the magnetic state, whose order, uneven filling of the orbitals or slight distortion can give a site a gradient or an asymmetry that the structure's symmetry forbids. Where it makes a site's atoms differ, the largest is given. An NQR line leaves out the hyperfine field of that order, which would split it.", "The remaining notes are on the crystal's structure and ground state.", "In our tests on five chlorides and bromides, the gap in r²SCAN with a U was up to 1.5 eV too narrow.", "r²SCAN+U+rVV10 can choose the wrong magnetic order, or give one to a crystal that really has none."], "caution": "The crystal's structure or ground state is in some doubt; see the notes after the results.", "values": {"sites": {"Tl": {"Vzz_1e21_V_per_m2": -3.33, "asymmetry": 0.0}, "Ca": {"Vzz_1e21_V_per_m2": 1.4, "asymmetry": 0.0, "isotope": "43Ca", "quadrupole_coupling_size_MHz": 1.39, "highest_NQR_line_MHz": 0.297}, "Cr": {"Vzz_1e21_V_per_m2": -0.121, "asymmetry": 0.01, "isotope": "53Cr", "quadrupole_coupling_size_MHz": 0.44, "highest_NQR_line_MHz": 0.22}, "Cl": {"Vzz_1e21_V_per_m2": 11.3, "asymmetry": 0.44, "Vzz_axis": "towards a neighbouring Cr", "isotope": "35Cl", "quadrupole_coupling_size_MHz": 22.4, "highest_NQR_line_MHz": 11.6}}}, "structure": {"cell": {"a": 6.702, "c": 13.169}, "sites": [["Tl", "2b", 0, 0, 0], ["Ca", "2c", "1/3", "2/3", 0.25], ["Cr", "2d", "2/3", "1/3", 0.25], ["Cl", "12i", 0.0398, 0.3892, 0.6443]], "relaxed_in": "r²SCAN+U+rVV10 (U = 1 eV on Cr)", "starting_structure": "a calculated one from the Alexandria database"}, "ground_state": {"method": "r²SCAN+U+rVV10", "program": "dft", "energy_above_hull_meV_per_atom": 49, "magnetic_order": "antiferromagnetic", "kind_of_order_is_decided_in_this_method": false}, "notes_on_the_results": {"notes": ["By Löwdin's projections, Cl's p orbital along the axis of Vzz holds 1.70 electrons, and the two across it 1.89 each on average. These counts move charge from anions to cations, so they compare only between sites with like neighbours, and to about 0.03 electron. In our tests an imbalance of under 0.2 electron followed the gradient poorly.", "The remaining notes are on the crystal's structure and ground state.", "The magnetic order is undecided, since the lowest states are too close to rank with confidence."]}, "run_times": {"this_property": ["r²SCAN+U+rVV10 single point with electric field gradients (36 atoms, 54 k-points, spin-polarised): 83 s on 16 vCPUs (Intel Xeon).", "r²SCAN+U+rVV10 single point (36 atoms, 54 k-points, spin-polarised): 91 s on 16 vCPUs (Intel Xeon).", "Together these used 46 vCPU-minutes."]}}